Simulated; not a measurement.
{"property": "adsorption energy", "adsorbate": "CH3F", "adsorbate_name": "fluoromethane", "adsorbate_formula": "CH3F", "surface": "bare TiN(100)", "series": ["Adsorption of the fluoromethanes on bare TiN(100), changing the number of F", "Adsorption of compounds of C on bare TiN(100), changing the ligands", "Adsorption of CH3F on the metals, nitrides and oxides that meet in selective deposition, changing the surface"], "definition": "The energy of the slab with one adsorbate, less those of the relaxed clean slab and the free adsorbate, so that a negative one means binding. It has no zero-point, thermal or spin–orbit term.", "method": "Plane-wave PAW DFT, with a dipole correction and Gaussian smearing of 0.2 eV, extrapolated to none. r²SCAN+rVV10 relaxed the slabs at a cutoff of 570 eV with a shifted 2×2 mesh, and their energies are single points with a Γ-centred 3×3 mesh. rev-vdW-DF2, vdW-DF2 and RPBE each relaxed the lowest structure and its references again, with no search of its own (so a looser form may be lower in it) and with the slab scaled to its own lattice, at 510 eV (570 for vdW-DF2). The free adsorbate is in a box, at Γ with 0.01 eV of smearing. The DFT code's cutoffs are the middle of a smooth edge, and its single points have its search for lower electronic states. The slab's runs have no spin.", "slab": "The slab was cut from the bulk crystal, with 4 atomic layers. The lowest 2 are held at the bulk's places. Its cell has 52 Ti and 52 N, and one adsorbate on one side, which is 0.86 per nm².", "search": "The learned potential PET-MAD with D3 and another learned potential proposed poses from 208 starts and 48 further moves. DFT took a few steps in 10 trials, and went on to relax 2. The search was for the whole molecule, and didn't look for its reactions, whose products may lie much lower. Starts were put in contact, so a barrier may lie between the gas and a structure here.", "known_errors": "Against 5 measured energies of small molecules on RuO₂, IrO₂ and TiN, r²SCAN+rVV10 failed our check. It missed them by 0.47 eV on average (41% of their mean), mostly binding too strongly. The other methods' errors in the energies were 31% in rev-vdW-DF2, 17% in vdW-DF2 and 36% in RPBE. None of those adsorbates had F. Against the RPA on its own structures, on Cu, Ru, Mo and TiN, r²SCAN+rVV10 bound molecules more strongly by 0.42 eV on average (44%, in 38 cases), and atoms and radicals by 0.45 eV (12%, in 17). rev-vdW-DF2 did so by 21% and 13%. In 70 random cases, two searches that were at least as thorough as this one differed by over 0.05 eV in five (by up to 1.2 eV, or about 50%), and in a sixth only one of them found a minimum with the molecule whole. So a lower structure is missed in a few per cent or more. In 25 cases, 1.3 to 2 times the area moved the energy by 0.02 eV on average (1%), and 0.19 at most. On ten metallic faces two more held layers moved CO's and O's energies by 0.06 eV on average (2%), and by 0.13 at most. ", "doubts": ["Some of these results are doubtful; see the notes after them."], "adsorption_energy_eV": {"r²SCAN+rVV10": -0.5, "rev-vdW-DF2": -0.39, "vdW-DF2": -0.41, "RPBE": -0.05}, "agreement": "The 4 functionals agree on the sign. They span 0.45 eV, or 90% of r²SCAN+rVV10's value.", "in_r²SCAN+rVV10": {"geometry": {"about": "A bond here is a distance within 0.4 Å of the sum of two covalent radii, or 0.3 Å with H.", "binding": "Its F is bonded to 1 Ti of the surface.", "bonds_to_the_surface": {"adsorbate F (which had bonds to 1 C) to surface Ti (which had 5 N among its neighbours)": {"ang": [2.33], "bond_index_ICOBI": [0.13]}}, "height_of_its_lowest_F_over_the_outermost_N_and_Ti_ang": 2.3, "its_most_changed_bonds_free_and_adsorbed_ang": {"C–F": [[1.386, 1.411]], "C–H": [[1.091, 1.088], [1.09, 1.089], [1.09, 1.089]]}, "largest_move_in_the_slab_but_for_H_ang": {"Ti": 0.05}, "shortest_distance_to_its_periodic_images_ang": 8.84}, "parts_of_the_energy_eV": {"straining_the_slab": 0.02, "straining_the_adsorbate": 0.01, "joining_the_two_in_those_shapes": -0.53}, "rVV10's_term_within_the_whole_eV": -0.18, "bader_charges_e": {"net_on_the_adsorbate's_atoms": -0.03, "at_its_closest_bonds_before_and_after": {"adsorbate F (which had bonds to 1 C)": [-0.67, -0.69], "surface Ti (which had 5 N among its neighbours)": [1.84, 1.88]}}, "dipole_of_the_free_adsorbate_debye": 1.76, "work_function_clean_and_covered_eV": [2.78, 2.33], "d_band_centre_of_the_clean_site_from_the_fermi_level_eV": {"Ti": 0.83}, "vibrations": {"about": "Harmonic and unscaled. The slab is fixed but for atoms bonded to the adsorbate (unless 6.5 or more times as heavy as their partner), so some modes are partly the slab's. The zero-point change is with all of it fixed. The adsorbed list has only modes with over 12% of their kinetic energy on the adsorbate. Modes against the surface are rough, and those under 100 cm⁻¹ aren't listed.", "free_per_cm": [3110, 3108, 3020, 1490, 1489, 1478, 1195, 1195, 1053], "adsorbed_per_cm": [3144, 3132, 3032, 1490, 1466, 1451, 1182, 1181, 978, 195, 142, 111], "change_of_zero_point_energy_on_adsorption_eV": 0.04}, "structure": {"about": "In Å, from the slab's nearest atom, with z along the outward normal.", "cell_ang": [[10.77, 0.0, 0.0], [0.0, 10.77, 0.0], [0.0, 0.0, 23.0]], "adsorbate": ["C -0.66 -0.98 3.08", "H -0.50 -0.74 4.13", "H -0.22 -1.94 2.82", "H -1.72 -0.94 2.82", "F 0.00 0.01 2.33"], "nearest_atoms_of_the_slab": ["Ti 0.00 0.00 0.00", "N -2.08 -0.42 0.11", "N 0.41 -2.08 0.11", "N -0.42 2.08 0.10", "N 2.08 0.41 0.10", "Ti -1.66 -2.49 -0.05", "Ti -4.15 -0.83 -0.05", "Ti 0.83 -4.15 -0.05", "Ti 1.66 2.48 -0.05", "Ti -2.49 1.66 -0.05", "Ti 2.49 -1.66 -0.05"]}}, "as_the_other_functionals_relaxed_it": {"rev-vdW-DF2": {"lattice_longer_by_percent": 0.1, "bond_from_its_F_to_Ti_ang": 2.38}, "vdW-DF2": {"lattice_longer_by_percent": 2.5, "bond_from_its_F_to_Ti_ang": 2.41}, "RPBE": {"lattice_longer_by_percent": 1.2, "binding": "No atom of it is within bonding distance of the surface, and it has no ordinary hydrogen bond.", "distance_from_its_F_to_Ti_ang": 3.15}}, "orbital_levels_from_the_vacuum_eV": {"about": "An empty level within 1.2 eV of the vacuum is left out.", "r²SCAN+rVV10": {"free_adsorbate": {"highest_filled": -8.42}}}, "notes_on_the_results": {"doubts": ["In r²SCAN+rVV10, the DFT code gave the warning density_in_vacuum for the slab with the adsorbate.", "In rev-vdW-DF2, the DFT code gave the warning density_in_vacuum for the slab with the adsorbate.", "In vdW-DF2, the DFT code gave the warning density_in_vacuum for the slab with the adsorbate.", "In RPBE, the DFT code gave the warning density_in_vacuum for the slab with the adsorbate."]}, "runs_below": "They are those on the slab with its adsorbate, and any that ran out of memory. The references' had like inputs, and are left out with their warnings. The first steps were stopped after six on purpose, which the DFT code can call a failure.", "run_times": ["relaxations with a learned potential, and not DFT (109 atoms): 26 s on one shared H100.", "search for poses with the learned potential PET-MAD-S 1.6.0 and D3 (109 atoms): 581 s on 16 vCPUs (Intel Xeon).", "r²SCAN+rVV10 first steps from several poses in the DFT code, 3 runs (109 atoms): 338 to 881 s each on 8 vCPUs (AMD EPYC).", "r²SCAN+rVV10 relaxation (109 atoms): 396 s on 8 vCPUs (AMD EPYC).", "r²SCAN+rVV10 forces at displaced structures, for vibrations, in the DFT code (109 atoms): 2,949 s on 8 vCPUs (AMD EPYC).", "run in the DFT code that needed more memory: 495 s on 8 vCPUs (AMD EPYC).", "r²SCAN+rVV10 single point (109 atoms): 250 s on 16 vCPUs (AMD EPYC).", "rev-vdW-DF2 relaxation (109 atoms): 94 s on 8 vCPUs (AMD EPYC).", "rev-vdW-DF2 single point (109 atoms): 168 s on 8 vCPUs (Intel Xeon).", "vdW-DF2 relaxation (109 atoms): 148 s on 8 vCPUs (AMD EPYC).", "vdW-DF2 single point (109 atoms): 206 s on 8 vCPUs (Intel Xeon).", "RPBE relaxation (109 atoms): 313 s on 8 vCPUs (AMD EPYC).", "RPBE single point (109 atoms): 157 s on 8 vCPUs (Intel Xeon)."]}